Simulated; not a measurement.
{"formula": "NaCaBr2Cl", "space_group": "Cmcm", "property": "spin–orbit splittings at the band edges", "method": {"name": "r²SCAN with spin–orbit coupling", "program": "dft", "known_error": "In our tests on 11 semiconductors with no atom heavier than tellurium, r²SCAN's split-off energies were typically 5% under the measured ones (in Carrier and Wei, arXiv:cond-mat/0403409), while its gaps are usually too narrow, and its spin splittings have had only one test against measurement (Sakano et al., arXiv:1205.3005)."}, "notes": ["The bands, and so the gap, were made self-consistent with spin–orbit coupling, with no atom moved.", "The crystal has an inversion, which with time reversal keeps every level twofold, so no band's spins are split.", "Coordinates of k are in the reciprocal axes of the conventional cell.", "The remaining notes are on the crystal's structure and ground state.", "The gap of a halide in r²SCAN+rVV10 is typically 25 to 35% too narrow, by our tests."], "structure": {"cell": {"a": 4.103, "b": 13.272, "c": 9.953}, "sites": [["Na", "4c", 0, 0.2688, 0.25], ["Ca", "4a", 0, 0, 0], ["Br", "8f", 0, 0.3574, 0.5662], ["Cl", "4c", 0, 0.9135, 0.25]], "relaxed_in": "r²SCAN+rVV10", "starting_structure": "a calculated one from the Alexandria database"}, "values": {"r²SCAN_gap_without_the_coupling_eV": 5.0, "r²SCAN_gap_with_the_coupling_eV": 4.94, "valence_top_at": "Γ", "conduction_bottom_at": "zone-boundary point k = (0, 1, 0)", "valence_spin_splitting_meV": 0, "valence_spin_splitting_coefficient_α_eV_Å": 0, "conduction_spin_splitting_meV": 0, "conduction_spin_splitting_coefficient_α_eV_Å": 0}, "ground_state": {"method": "r²SCAN+rVV10", "program": "dft", "energy_above_hull_meV_per_atom": 20, "magnetic_order": "none"}, "notes_on_the_results": {"notes": ["Without the coupling, neither edge is a threefold level that lies clear of the other bands, so no split-off energy is given."]}, "run_times": {"this_property": ["r²SCAN single point, 2 runs (10 atoms): 10 s (48 k-points) and 13 s (144 k-points) on 4 vCPUs (Intel Xeon).", "r²SCAN single point with band energies, 2 runs (10 atoms, 48 k-points): 15 s (bands at 8 k-points) and 33 s (bands at 62 k-points) on 4 vCPUs (Intel Xeon).", "r²SCAN+SOC single point with band energies (10 atoms, 48 k-points, with a search for the band edges over many further k-points): 16 s on 16 vCPUs (Intel Xeon).", "Together these used 9.0 vCPU-minutes."]}}